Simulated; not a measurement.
{"formula": "K2AgVS4", "space_group": "Fddd", "property": "relaxed structure and ground state", "method": {"name": "PBEsol", "program": "dft", "in_general": "The crystal is relaxed with density functional theory in a plane-wave PAW code, using PBEsol, a GGA functional, with spin. DFT starts from a learned potential's guess (PET-MAD or PET-OMat) where that lies near the starting structure, and from the starting structure too where the guess goes far. A few collinear magnetic orders are tried wherever a moment survives, and the relaxation keeps the starting symmetry unless such an order lowers it. All this is at 0 K, for perfectly ordered crystals, without zero-point energy, spin–orbit coupling, a Hubbard U or long-range dispersion forces."}, "structure": {"origin_choice": 2, "cell": {"a": 5.686, "b": 12.841, "c": 22.064}, "sites": [["K", "16g", 0.125, 0.125, 0.4439], ["Ag", "8a", 0.125, 0.125, 0.125], ["V", "8b", 0.125, 0.125, 0.625], ["S", "32h", 0.0816, 0.2736, 0.9328]], "relaxed_in": "PBEsol", "starting_structure": "a measured one from the Crystallography Open Database", "before_relaxation": {"space_group": "Fddd", "origin_choice": 2, "cell": {"a": 5.807, "b": 12.939, "c": 22.296}, "sites": [["K", "16g", 0.125, 0.125, 0.4442], ["Ag", "8a", 0.125, 0.125, 0.125], ["V", "8b", 0.125, 0.125, 0.625], ["S", "32h", 0.0781, 0.2739, 0.9324]]}}, "values": {"volume_Å3_per_atom": 25.17, "density_g_per_cm3": 3.01, "formation_energy_eV_per_atom": -0.955, "band_gap_eV": 1.27, "least_direct_gap_eV": 1.38, "magnetic_order": "none"}, "measured": ["Measured at an unlisted temperature: a = 5.807 Å, b = 12.939 Å and c = 22.296 Å (Bensch and Dürichen, Chemische Berichte, 1996; COD 1509426). The relaxed volume is 3.8% smaller. In the measured cell, the relaxed fractional coordinates put every atom within 0.03 Å of its measured place."], "notes_on_the_results": {"notes": ["Relaxed K₂AgVS₄: space group Fddd, 16 atoms in the primitive cell, 25.17 Å³ per atom, 3.01 g/cm³", "Neighbours: K has 8 S at 3.23 to 3.64 Å. Ag has 4 S at 2.47 Å and 2 V at 2.84 Å [AgS₄ tetrahedron, angles 95 to 118°]. V has 4 S at 2.17 Å and 2 Ag at 2.84 Å [VS₄ tetrahedron, angles 106 to 114°]. S has 1 V at 2.17 Å, 1 Ag at 2.47 Å (V–S–Ag 75°) and 4 K at 3.23 to 3.64 Å. The shortest K–Ag distance is 3.83 Å and K–V 3.83 Å.", "Formation energy: −0.955 eV per atom, from bcc K (space group Im-3m), fcc Ag (space group Fm-3m), bcc V (space group Im-3m) and orthorhombic S₈ (space group Fddd).", "Magnetism: no moments survive from a start with parallel spins.", "Band gap (PBEsol): 1.27 eV, indirect, from a point near k = (0.48, 0, 0) to Γ. The least direct gap is 1.38 eV, at a point near k = (0.48, 0, 0). Here k is in the reciprocal axes of the conventional cell."]}, "run_times": {"this_calculation": ["PBEsol single point, 2 runs (16 atoms): 12 s (20 k-points, spin-polarised) and 14 s (160 k-points) on 4 vCPUs (AMD EPYC).", "PBEsol relaxation (16 atoms, 20 k-points, 6 steps): 11 s on 4 vCPUs (AMD EPYC).", "PBEsol single point with band energies, 3 runs (16 atoms, 20 k-points): from 9 s (bands at 22 k-points) to 12 s (bands at 42 k-points) on 4 vCPUs (AMD EPYC), summing to 31 s.", "Together these used 4.5 vCPU-minutes."]}}